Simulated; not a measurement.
{"formula": "Ca2SiO4", "space_group": "Pnma", "property": "point defect", "of": {"defect": "Cl on O's site", "site": ["O", "8d", 0.1623, 0.5555, 0.297]}, "method": {"name": "DD-RSH-CAM supercell at one k-point, with the atoms relaxed from where r²SCAN left them after a search in PBEsol, and corrected for its size, with r²SCAN's changes of energy in a larger supercell of 280 atoms", "program": "VASP 6.6.1, with our DFT code for the band gap and the permittivities, and pydefect 0.10.1 for the correction", "known_error": "Seventeen donors' levels were 0.19 eV from measured ones on average, but the six deeper than 0.1 eV were 0.4 off and the worst 1.7; those tests had no larger supercell and no relaxation in the hybrid."}, "notes": ["VASP then relaxed the perfect cell and three of the defect's structures in DD-RSH-CAM, on the same lattice. The perfect cell's atoms moved by up to 0.02 Å, which gained 0.44 eV, and the defect's structures were given the same moves beforehand. The valence-band top is the perfect cell's highest level, moved by r²SCAN's step from its k-point to the true top, and the gap of 8.2 eV is DD-RSH-CAM's by our DFT code. DD-RSH-CAM's share of exact exchange falls from 100% at short range to 35% at long range, which is the inverse of the crystal's electronic permittivity, and is half way between at 0.3 Å.", "In our tests on nine oxides of Zn, Cd or main-group metals, DD-RSH-CAM's gap was always wider than the measured one, by 0.7 eV on average. So this gap may be too wide, and levels may lie nearer one edge or both than is given.", "The remaining notes are on the crystal's structure and ground state.", "The gap in r²SCAN is typically 20 to 30% too narrow, by our tests."], "structure": {"cell": {"a": 11.206, "b": 6.748, "c": 5.075}, "sites": [["Ca", "4a", 0, 0, 0], ["Ca", "4c", 0.2193, 0.25, 0.4903], ["Si", "4c", 0.4036, 0.25, 0.9272], ["O", "4c", 0.0391, 0.25, 0.7028], ["O", "4c", 0.4073, 0.25, 0.2475], ["O", "8d", 0.1623, 0.5555, 0.297]], "relaxed_in": "r²SCAN", "starting_structure": "a measured one from the Crystallography Open Database"}, "values": {"host_band_gap_eV": 8.17, "stable_charges": [1, -1], "transition_levels": [{"charges": "+1/-1", "above_valence_band_eV": 6.58, "below_conduction_band_eV": 1.59}]}, "ground_state": {"method": "r²SCAN", "program": "our DFT code", "energy_above_hull_meV_per_atom": 0, "magnetic_order": "none"}, "notes_on_the_results": {"notes": ["Charges from +1 to −1 were calculated, in a supercell of 112 atoms whose images lie 12.2 Å apart. There, at one mean-value k-point, away from Γ, VASP relaxed 34 defect structures with PBEsol, and then, with r²SCAN, the best at each charge that the defect held. A relaxation stops, often at its first step in the second functional, once it is predicted to gain under 4 meV more in the first or 8 meV in the second, and that gain is counted. One that runs out of steps may have up to 50 meV left. The size correction (after Kumagai and Oba) uses a static permittivity of 7.2 to 8.1 by axis. Each of three sites of O had its own search through the charges. The numbers here are for the site O3, on which the defect costs least in r²SCAN, to within 0.05 eV, at a charge of −1.", "With r²SCAN, VASP also relaxed the states that are stable or nearly so in a larger supercell, of 280 atoms whose images lie 16.6 Å apart, and corrected them likewise. That changed their energies by −0.04 eV at +1, +0.01 eV at 0 and +0.01 eV at −1. DD-RSH-CAM wasn't run in that cell, and its energies at those charges are given the same changes.", "As the Fermi level rises through the gap, the defect's charge goes from +1 to −1. (+1/−1) lies 6.58 eV above the valence-band top and 1.59 eV below the conduction-band bottom. It takes more than one electron at once (negative U), and there the charge 0 lies 0.36 eV higher.", "Counting from the valence-band top, the study from r²SCAN's energies, in HSE06's gap of 5.9 eV, has (+1/−1) at 4.86 eV. That puts (+1/−1) 1.07 eV below HSE06's conduction-band bottom.", "At a charge of +1, it has 1 Si at 2.18 Å and 3 Ca at 2.64 to 2.78 Å, where O had 1 Si at 1.63 Å and 3 Ca at 2.38 to 2.43 Å, and lies 0.3 Å off the site. At a charge of −1, it has 4 Ca at 2.54 to 2.86 Å, 5 O at 2.66 to 3.07 Å and 1 Si at 2.91 Å, where O had 1 Si at 1.63 Å and 3 Ca at 2.38 to 2.43 Å (of which 1 Ca is now 3.14 Å away and 1 Si is now 3.54 Å away), and lies 2.0 Å off the site.", "The defect's own relaxation in DD-RSH-CAM gained 0.02 eV at +1, 0.05 eV at 0 and 0.03 eV at −1.", "The following capture's numbers are only for information, and aren't settled, since one of its two states isn't counted as stable. At a charge of −1 the defect can capture a hole from the valence-band top, which frees 6.22 eV. The atoms then move, by 3.6 amu^½ Å in mass-weighted distance, and give 1.55 eV to phonons, so the emission peaks at 4.67 eV. Of that relaxation, 0.40 eV is the correction for the cell's size, mostly for the ions' polarisation beyond it. The motion and its forces are only those within the cell. By the forces that set off that motion, the phonons' mean energy is 71 meV, and so the Huang–Rhys factor is 22. That makes the band 0.78 eV wide at half its height in the cold, and 0.83 eV at 300 K. The two states' parabolas cross 3.5 eV up, which is the classical barrier to capture without light. Any error in DD-RSH-CAM's gap passes into these energies. This capture is at the level (0/−1), 6.22 eV above the valence-band top and 1.95 eV below the conduction-band bottom. That isn't among the levels above, since the state at a charge of 0 misses being stable by 0.36 eV where it comes nearest. In that state, with one unpaired electron and 43% of the atoms' spin on one Si, it has 4 Ca at 2.53 to 3.03 Å, 3 O at 2.75 to 3.06 Å and 1 Si at 3.03 Å, where O had 1 Si at 1.63 Å and 3 Ca at 2.38 to 2.43 Å (of which 1 Si is now 3.26 Å away), and lies 1.5 Å off the site.", "The levels on the other sites are only for information, and are from r²SCAN's energies in the first supercell, counted from HSE06's valence-band top. On O1 it costs 0.57 eV more in mid-gap, and has (+1/0) at 4.45 eV; (0/−1) at 4.62 eV. On O2 it costs 0.96 eV more in mid-gap, and has (+1/−1) at 5.55 eV.", "At a charge of −1 it has moved so far that it is really an interstitial beside a vacancy. Only the nearest neighbours are listed, so longer bonds may be left out. An element's sites are numbered in the order in which the structure lists them."]}, "run_times": {"this_property": ["Our DFT code, r²SCAN DFPT permittivity and Born charges with their ground state (28 atoms, 24 k-points, further k-points of its own for the field's response): 17 s on 16 vCPUs (AMD EPYC).", "Our DFT code, RPA@r²SCAN dielectric matrix at one q-point with its ground state (28 atoms, 2 k-points, 1,601 empty bands, 150 eV screening cutoff): 43 s on 16 vCPUs (AMD EPYC).", "Our DFT code, DD-RSH-CAM single point (28 atoms, 18 k-points): 89 s on 16 vCPUs (AMD EPYC).", "Our DFT code, DD-RSH-CAM's screened stand-in single point with band energies (28 atoms, 18 k-points, bands at 8 k-points): 3.7 min on 16 vCPUs (AMD EPYC).", "Our DFT code, r²SCAN single point (28 atoms, 24 k-points): 14 s on 4 vCPUs (AMD EPYC).", "Our DFT code, HSE06 single point with band energies (28 atoms, 18 k-points, bands at 8 k-points): 2.5 min on 16 vCPUs (AMD EPYC).", "Our DFT code, r²SCAN single point with band energies (28 atoms, 64 k-points, bands at 4 k-points): 24 s on 4 vCPUs (AMD EPYC).", "Our DFT code, r²SCAN DFPT Γ-point phonons, permittivity and Born charges with their ground state (28 atoms, 24 k-points, further k-points of its own for the field's response): 63 s on 16 vCPUs (AMD EPYC).", "pydefect, finite-size charge corrections, 36 runs: 2 to 4 s each on 4 vCPUs (AMD EPYC), summing to 85 s.", "Its runs, timed or not, include those on the perfect crystal, and the semilocal search for the defect's structures."]}}